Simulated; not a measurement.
{"formula": "Ba4BiSbO8", "space_group": "Cmmm", "property": "relaxed structure and formation energy", "method": {"name": "r²SCAN", "program": "dft", "known_error": "On oxides and halides in our tests, it missed measured formation enthalpies by 0.07 eV per atom and volumes by 1% on average. Its competing phases and elements may have used one too. Put on one zero, their energies agreed within 0.13 meV per atom in nine of ten, but about one magnetic run in fifty ended in another state."}, "notes": ["A learned potential took the relaxation's first steps, and DFT finished it. No distortion of lower symmetry was looked for, except any that an order of spins or orbitals brings, so the crystal may be unstable against one.", "The values with spin–orbit coupling rest on a further run, with no atom moved. All the others leave it out. In our tests on four compounds of Pb, formation energies lay 0.12 eV per atom below measured enthalpies on average without the coupling, and 0.03 below with it.", "The hull is built from a list of measured and predicted phases of these elements, in the same method. Most of those were relaxed by a learned potential and then loosely by DFT, which in a few left the potential's cell as it was.", "Without spin–orbit coupling, which lowers free atoms of Tl, Pb, Bi and Po, the cohesive energy is too high.", "A label such as Ba1 counts that element's sites, in the structure's order.", "The formation energy is relative to bcc Ba, rhombohedral Bi, rhombohedral Sb and O₂ molecules.", "Our list of phases has no other structure of this formula, so none was compared.", "With spin–orbit coupling a gap in r²SCAN is usually too narrow, so it needn't be nearer the real one than the gap without."], "values": {"formation_energy_eV_per_atom": -2.406, "energy_above_hull_meV_per_atom": 5, "cohesive_energy_eV_per_atom": 4.96, "band_gap_eV": 2.12, "gap_is_direct": false, "least_direct_gap_eV": 2.56, "density_g_per_cm3": 6.76, "volume_Å3_per_atom": 17.7, "magnetic_order": "none", "formation_energy_with_spin_orbit_eV_per_atom": -2.367, "band_gap_with_spin_orbit_eV": 1.92, "least_direct_gap_with_spin_orbit_eV": 2.37, "dimensions_of_bonding": 3, "is_polar": false, "nearest_neighbours_Å": {"Sb–O": 1.98, "Bi–O": 2.3, "Ba–O": 2.47}, "neighbours": {"Ba1": "9 O (1 at 2.47 and 8 at 2.93 to 3.05 Å)", "Ba2": "9 O at 2.71 to 3.06 Å", "Bi": "6 O (4 at 2.30 and 2 at 2.32 Å) [BiO₆ octahedron]", "Sb": "6 O (4 at 1.98 and 2 at 2.04 Å) [SbO₆ octahedron]", "O1": "1 Bi at 2.32 Å and 5 Ba (1 at 2.47, 2 at 3.04 and 2 at 3.06 Å)", "O2": "1 Sb at 2.04 Å and 5 Ba (1 at 2.71, 2 at 3.02 and 2 at 3.05 Å)", "O3": "1 Sb at 1.98 Å, 1 Bi at 2.30 Å (Sb–O–Bi 178°) and 4 Ba (2 at 2.91 and 2 at 2.93 Å)"}, "shortest_distances_of_other_pairs_Å": {"Ba–Bi": 3.59, "Ba–Sb": 3.62, "Ba–Ba": 3.91}, "lowest_mixture_of_other_formulas": [{"formula": "Ba5Sb2O10", "space_group": "Cmc2_1", "share_of_atoms": 0.607, "formation_energy_eV_per_atom": -2.533, "structure_is_by_analogy": true}, {"formula": "Ba3Bi2O6", "space_group": "P-1", "share_of_atoms": 0.393, "formation_energy_eV_per_atom": -2.222, "structure_is_by_analogy": true}], "energy_above_that_mixture_meV_per_atom": 5}, "structure": {"cell": {"a": 6.031, "b": 13.495, "c": 6.089}, "sites": [["Ba", "4i", 0, 0.355, 0], ["Ba", "4j", 0, 0.1482, 0.5], ["Bi", "2a", 0, 0, 0], ["Sb", "2c", 0.5, 0, 0.5], ["O", "4i", 0, 0.1721, 0], ["O", "4j", 0, 0.3488, 0.5], ["O", "8o", 0.2647, 0, 0.2723]], "relaxed_in": "r²SCAN", "before_relaxation": {"source": "a guess, made by putting other elements into another crystal's structure, and relaxing or resizing it with learned potentials", "space_group": "Cmmm", "cell": {"a": 6.044, "b": 13.47, "c": 6.091}, "sites": [["Ba", "4i", 0, 0.355, 0], ["Ba", "4j", 0, 0.1483, 0.5], ["Bi", "2a", 0, 0, 0], ["Sb", "2c", 0.5, 0, 0.5], ["O", "4i", 0, 0.172, 0], ["O", "4j", 0, 0.3484, 0.5], ["O", "8o", 0.2647, 0, 0.2726]]}}, "notes_on_the_results": {"notes": ["Through its 9 O, Ba1 shares faces with 5 Ba, 2 Bi and 2 Sb, edges with 4 Ba, and corners with 8 Ba and 1 Bi. Through its 9 O, Ba2 shares faces with 5 Ba, 2 Bi and 2 Sb, edges with 4 Ba, and corners with 8 Ba and 1 Sb. Through its 6 O, Bi shares faces with 8 Ba, and corners with 2 Ba and 4 Sb. Through its 6 O, Sb shares faces with 8 Ba, and corners with 2 Ba and 4 Bi.", "The relaxed crystal is itself among the listed phases, one built by analogy with a form of Ba₄InSbO₈.", "No moments survive from a start with parallel spins.", "The band gap is indirect, from the zone-boundary point k = (0.5, 0.5, 0.5) to the zone-boundary point k = (0, 0, 0.5). The least direct gap lies at the zone-boundary point k = (0, 0, 0.5). Here k is in the reciprocal axes of the conventional cell.", "Without spin–orbit coupling, a wide gap in r²SCAN of an oxide of Bi is typically within about 10% of the measured edge of absorption."]}, "run_times": {"relaxation_and_ground_state": ["The learned potential PET-MAD, first guess at the structure, which DFT may not use (14 atoms): 18 s on 4 vCPUs (AMD EPYC).", "r²SCAN single point, 3 runs (14 atoms): from 8 s (36 k-points) to 18 s (144 k-points) on 4 vCPUs (AMD EPYC), summing to 41 s.", "r²SCAN relaxation (14 atoms, 36 k-points, 5 steps): 17 s on 4 vCPUs (AMD EPYC).", "r²SCAN single point with band energies (14 atoms, 36 k-points, bands at 64 k-points): 8 s on 16 vCPUs (AMD EPYC).", "r²SCAN single point with band energies (14 atoms, 36 k-points, bands at 27 k-points): 14 s on 4 vCPUs (AMD EPYC).", "r²SCAN+SOC single point with band energies, 2 runs (14 atoms, 36 k-points): 10 s (bands at 11 k-points) and 16 s (with a search for the band edges over many further k-points) on 16 vCPUs (AMD EPYC).", "Together these used 15 vCPU-minutes."]}}